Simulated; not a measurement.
{"formula": "Cr2S3", "space_group": "P-31c", "property": "electric field gradients and quadrupole couplings", "method": {"name": "r²SCAN", "program": "dft", "known_error": "In our tests on 74 crystals, none a known magnet or with a U, 83 quadrupole couplings lay typically 10% from the measured ones, but small ones can be far off, and in four salts with nearly degenerate d orbitals Fe's Mössbauer splittings were mostly 1.6 to 3 times too large."}, "notes": ["The gradients are for atoms at rest. Vzz is the tensor's principal value of largest size. A coupling is the size of eQVzz/h, for the isotope's tabulated quadrupole moment Q (Stone, IAEA, INDC(NDS)-0833, 2021). A site's number counts its element's sites in the structure's order.", "The remaining notes are on the crystal's structure and ground state.", "r²SCAN can choose the wrong magnetic order, or give one to a crystal that really has none."], "caution": "The crystal's structure or ground state is in some doubt; see the notes after the results.", "structure": {"cell": {"a": 5.953, "c": 11.267}, "sites": [["Cr", "2b", 0, 0, 0], ["Cr", "2c", "1/3", "2/3", 0.25], ["Cr", "4f", "1/3", "2/3", 0.5127], ["S", "12i", 0.0158, 0.343, 0.1193]], "relaxed_in": "r²SCAN", "starting_structure": "a calculated one from the Materials Project"}, "values": {"sites": {"Cr1": {"Vzz_1e21_V_per_m2": -0.63, "asymmetry": 0.0, "isotope": "53Cr", "quadrupole_coupling_size_MHz": 2.29, "highest_NQR_line_MHz": 1.14}, "Cr2": {"Vzz_1e21_V_per_m2": -1.43, "asymmetry": 0.0, "isotope": "53Cr", "quadrupole_coupling_size_MHz": 5.17, "highest_NQR_line_MHz": 2.58}, "Cr3": {"Vzz_1e21_V_per_m2": -0.13, "asymmetry": 0.0, "isotope": "53Cr", "quadrupole_coupling_size_MHz": 0.47, "highest_NQR_line_MHz": 0.235}, "S": {"Vzz_1e21_V_per_m2": 3.71, "asymmetry": 0.33, "Vzz_axis": "towards a neighbouring Cr", "isotope": "33S", "quadrupole_coupling_size_MHz": 6.23, "highest_NQR_line_MHz": 3.17}}}, "ground_state": {"method": "r²SCAN", "program": "dft", "energy_above_hull_meV_per_atom": 0, "magnetic_order": "ferrimagnetic", "kind_of_order_is_decided_in_this_method": false}, "notes_on_the_results": {"notes": ["By Löwdin's projections, S's p orbital along the axis of Vzz holds 1.51 electrons, and the two across it 1.59 each on average. These counts move charge from anions to cations, so they compare only between sites with like neighbours, and to about 0.03 electron. In our tests an imbalance of under 0.2 electron followed the gradient poorly.", "The gradients are those of the magnetic state, whose order, uneven filling of the orbitals or slight distortion can give a site a gradient or an asymmetry that the structure's symmetry forbids. Where it makes a site's atoms differ, the largest is given. Vzz runs from +3.46 to +3.71 at S, from −0.63 to −0.61 at Cr1 and from −0.13 to −0.11 at Cr3. An NQR line leaves out the hyperfine field of that order, which would split it.", "The remaining notes are on the crystal's structure and ground state.", "The magnetic order is undecided, since the lowest states are too close to rank with confidence.", "In its magnetic order, a distortion shifts atoms by up to 0.04 Å, which is averaged out in the structure that is given.", "Without a U, the gap in r²SCAN of a compound with moments on an open d shell can be several times too narrow."]}, "run_times": {"this_property": ["r²SCAN single point with electric field gradients (20 atoms, 144 k-points, spin-polarised): 28 s on 16 vCPUs (AMD EPYC).", "r²SCAN single point (20 atoms, 144 k-points, spin-polarised): 20 s on 16 vCPUs (AMD EPYC).", "Together these used 13 vCPU-minutes."]}}